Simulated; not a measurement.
{"formula": "La5IrAu2N", "space_group": "Cmc2_1", "property": "relaxed structure and formation energy", "method": {"name": "r²SCAN", "program": "dft", "known_error": "On alloys and other crystals with few anions or none in our tests, it missed measured formation enthalpies by 0.05 eV per atom and volumes by 1.5% on average. Its competing phases and elements may have used any of our builds. Put on one zero, their energies agreed within 0.13 meV per atom in nine of ten, but about one magnetic run in fifty ended in another state."}, "notes": ["The values with spin–orbit coupling rest on a further run, with no atom moved. All the others leave it out.", "The hull is built from a list of measured and predicted phases of these elements, in the same method. Most of those were relaxed by a learned potential and then loosely by DFT, which in a few left the potential's cell as it was.", "In our tests the cohesive energies of 22 transition metals missed by 0.4 eV per atom on average, and a compound carries its elements' errors in proportion.", "The states at the Fermi level are averaged over about 0.1 eV.", "A label such as La1 counts that element's sites, in the structure's order.", "The formation energy is relative to double hcp La, fcc Ir, fcc Au and N₂ molecules.", "Our list of phases has no other structure of this formula, so none was compared."], "values": {"formation_energy_eV_per_atom": -0.953, "energy_above_hull_meV_per_atom": 21, "cohesive_energy_eV_per_atom": 5.22, "band_gap_eV": 0.0, "states_at_fermi_level_per_eV_per_atom": 0.7, "unenhanced_sommerfeld_coefficient_mJ_per_K2_per_mol_of_atoms": 1.65, "density_g_per_cm3": 8.52, "volume_Å3_per_atom": 28.04, "magnetic_order": "none", "formation_energy_with_spin_orbit_eV_per_atom": -0.954, "band_gap_with_spin_orbit_eV": 0.0, "states_at_fermi_level_with_spin_orbit_per_eV_per_atom": 0.69, "dimensions_of_bonding": 3, "is_polar": true, "nearest_neighbours_Å": {"La–N": 2.25, "La–Ir": 2.77, "La–Au": 3.15}, "neighbours": {"La1": "1 N at 2.25 Å, 4 Au (2 at 3.15 and 2 at 3.20 Å) and 4 La (1 at 3.68, 2 at 3.88 and 1 at 3.97 Å)", "La2": "1 Ir at 2.77 Å, 4 Au (2 at 3.20 and 2 at 3.22 Å), 1 N at 3.61 Å and 9 La at 3.95 to 4.18 Å", "La3": "1 N at 2.50 Å, 2 Ir at 2.88 Å, 3 Au (1 at 3.46 and 2 at 3.72 Å) and 6 La at 3.68 to 3.94 Å", "La4": "2 Ir at 2.86 Å (94° apart), 3 Au (1 at 3.15 and 2 at 3.25 Å) and 8 La at 3.91 to 4.18 Å", "La5": "2 N at 2.37 Å (123° apart), 1 Ir at 2.97 Å, 1 Au at 3.49 Å and 6 La (2 at 3.71, 2 at 3.88 and 2 at 3.95 Å)", "Ir": "6 La at 2.77 to 2.97 Å [octahedron, angles 79 to 99°]", "Au1": "7 La (4 at 3.20, 2 at 3.25 and 1 at 3.46 Å)", "Au2": "8 La at 3.15 to 3.72 Å", "N": "5 La (4 at 2.25 to 2.50 and 1 at 3.61 Å)"}, "lowest_mixture_of_other_formulas": [{"formula": "La5IrAu2", "space_group": "Pnma", "share_of_atoms": 0.296, "formation_energy_eV_per_atom": -0.747, "structure_is_by_analogy": true}, {"formula": "La4Ir2Au", "space_group": "Pnma", "share_of_atoms": 0.259, "formation_energy_eV_per_atom": -0.819, "structure_is_by_analogy": true}, {"formula": "LaAu", "space_group": "Cmcm", "share_of_atoms": 0.222, "formation_energy_eV_per_atom": -0.9, "structure_is_from": "the Materials Project"}, {"formula": "LaN", "space_group": "I4mm", "share_of_atoms": 0.222, "formation_energy_eV_per_atom": -1.531, "structure_is_from": "our own calculations"}], "energy_above_that_mixture_meV_per_atom": 21}, "structure": {"cell": {"a": 4.177, "b": 18.097, "c": 13.352}, "sites": [["La", "4a", 0, 0.0032, 0], ["La", "4a", 0, 0.1435, 0.2283], ["La", "4a", 0, 0.1827, 0.6113], ["La", "4a", 0, 0.219, 0.9026], ["La", "4a", 0, 0.4586, 0.2375], ["Ir", "4a", 0, 0.2953, 0.257], ["Au", "4a", 0, 0.3679, 0.5477], ["Au", "4a", 0, 0.3932, 0.9054], ["N", "4a", 0, 0.0482, 0.6533]], "relaxed_in": "r²SCAN", "before_relaxation": {"source": "a calculated one from the Alexandria database", "space_group": "Cmc2_1", "cell": {"a": 4.179, "b": 18.231, "c": 13.435}, "sites": [["La", "4a", 0, 0.0032, 0], ["La", "4a", 0, 0.1443, 0.2294], ["La", "4a", 0, 0.1826, 0.6109], ["La", "4a", 0, 0.2172, 0.9018], ["La", "4a", 0, 0.4588, 0.2362], ["Ir", "4a", 0, 0.296, 0.2567], ["Au", "4a", 0, 0.3683, 0.55], ["Au", "4a", 0, 0.392, 0.9055], ["N", "4a", 0, 0.0493, 0.6516]]}}, "notes_on_the_results": {"notes": ["DFT reaches this structure both by itself and after a learned potential has taken the relaxation's first steps. No distortion of lower symmetry was looked for, except any that an order of spins or orbitals brings, so the crystal may be unstable against one.", "The LaN in the mixture lies 12 meV per atom below a measured form, which is in space group Fm-3m (COD 1537959).", "No lower state came from starting with parallel spins."]}, "run_times": {"relaxation_and_ground_state": ["The learned potential PET-MAD, first guess at the structure, which DFT may not use (18 atoms): 18 s on 4 vCPUs (AMD EPYC).", "r²SCAN single point, 3 runs (18 atoms): from 45 s (80 k-points, light settings) to 83 s (20 k-points, spin-polarised) on 4 vCPUs (AMD EPYC), summing to 3.2 min.", "r²SCAN single point, 3 runs (18 atoms): from 24 s (80 k-points, spin-polarised, light settings) to 44 s (180 k-points) on 16 vCPUs (AMD EPYC), summing to 94 s.", "r²SCAN relaxation, 2 runs (18 atoms): 26 s (40 k-points, 6 steps) and 80 s (80 k-points, 9 steps) on 16 vCPUs (AMD EPYC).", "r²SCAN single point with band energies (18 atoms, 120 k-points, bands at 98 k-points): 61 s on 16 vCPUs (AMD EPYC).", "r²SCAN single point with density of states (18 atoms, 81 k-points, 648-point k-mesh for the density of states): 62 s on 16 vCPUs (AMD EPYC).", "r²SCAN+SOC single point with density of states (18 atoms, 81 k-points, 648-point k-mesh for the density of states): 4.2 min on 16 vCPUs (AMD EPYC).", "Together these used 2.8 vCPU-hours."]}}